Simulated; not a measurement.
{"formula": "Sc3Co2Ga9", "space_group": "Immm", "property": "Bader charges", "method": {"name": "r²SCAN, with Bader's analysis of the density", "program": "our DFT code", "known_error": "In our tests on over 100 crystals, our DFT code's and VASP's mean charges of an element differed by 0.01 e in the median, and by about 0.3 e at most, in perchlorates, where our DFT code's match a calculation with all the electrons."}, "notes": ["Sites are numbered by element in the order of the structure's list, and are given only where an element's atoms differ by 0.05 e or more.", "A Bader charge is not an oxidation state: in a salt it's usually smaller, and in an alloy it also counts how the atoms share the space.", "Our own script averages the atoms' charges, and gives any maximum of the density on a bond between two like atoms of a non-metal or metalloid to those atoms.", "Electrons between the atoms, as in an electride, count as an atom's unless the density has a maximum there.", "The remaining notes are on the crystal's structure and ground state.", "r²SCAN puts the magnetic metals Cr, Fe and Co too low in energy beside many of their compounds, so one that has been made can seem unstable, most of all where that element is among its competing phases.", "r²SCAN can give a metal moments that are too large, or that the real one lacks, and can choose the wrong order."], "values": {"mean_charges_e": {"Sc": 1.5, "Co": -0.45, "Ga": -0.4}, "charges_of_unlike_sites_e": {"Ga1": -0.09, "Ga2": -0.34, "Ga3": -0.54}, "mean_basin_volumes_Å3": {"Sc": 11.7, "Co": 14.2, "Ga": 17.4}}, "structure": {"cell": {"a": 4.048, "b": 9.271, "c": 11.744}, "sites": [["Sc", "2a", 0, 0, 0], ["Sc", "4i", 0, 0, 0.3027], ["Co", "4h", 0, 0.169, 0.5], ["Ga", "2d", 0.5, 0, 0.5], ["Ga", "8l", 0, 0.2864, 0.1339], ["Ga", "8l", 0, 0.3659, 0.3524]], "relaxed_in": "r²SCAN", "starting_structure": "a calculated one from the Alexandria database"}, "ground_state": {"method": "r²SCAN", "program": "our DFT code", "energy_above_hull_meV_per_atom": 32, "magnetic_order": "antiferromagnetic"}, "run_times": {"this_property": ["Our DFT code, r²SCAN single point with Bader charges (28 atoms, 288 k-points, spin-polarised): 3.3 min on 16 vCPUs (AMD EPYC)."]}}